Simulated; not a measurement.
{"formula": "La2CoMnO6", "space_group": "P2_1/c", "property": "relaxed structure and formation energy", "method": {"name": "r²SCAN+U (U = 2.3 eV on Co and 1.7 eV on Mn)", "program": "dft", "known_error": "On oxides and halides with a U in our tests, it missed measured formation enthalpies by 0.03 eV per atom and volumes by 1% on average. Its competing phases and elements may have used one too. Put on one zero, their energies agreed within 0.13 meV per atom in nine of ten, but about one magnetic run in fifty ended in another state."}, "notes": ["A learned potential took the relaxation's first steps, and DFT finished it. No distortion of lower symmetry was looked for, except any that an order of spins or orbitals brings, so the crystal may be unstable against one.", "The hull is built from a list of measured and predicted phases of these elements, in the same method. Most of those were relaxed by a learned potential and then loosely by DFT, which in a few left the potential's cell as it was.", "The energies of the metals with a U, and of O₂, F₂ and Cl₂, each have a shift that is fitted to measured formation enthalpies.", "A label such as O1 counts that element's sites, in the structure's order.", "The formation energy is relative to double hcp La, Co's fitted energy, Mn's fitted energy and O₂'s fitted energy.", "Our list of phases has no other structure of this formula, so none was compared.", "In our tests on oxides, the gap in r²SCAN with a U missed measured ones by 0.5 eV on average, and was about as often too wide as too narrow.", "r²SCAN+U can choose the wrong magnetic order, or give one to a crystal that really has none."], "caution": "Some of these results are doubtful; see the notes after them.", "values": {"formation_energy_eV_per_atom": -2.847, "energy_above_hull_meV_per_atom": 0, "band_gap_eV": 1.58, "gap_is_direct": false, "least_direct_gap_eV": 2.09, "density_g_per_cm3": 6.84, "volume_Å3_per_atom": 11.85, "magnetic_order": "ferromagnetic", "kind_of_order_is_decided_in_this_method": true, "net_moment_μB_per_formula_unit": 6.0, "dimensions_of_bonding": 3, "is_polar": false, "nearest_neighbours_Å": {"Mn–O": 1.91, "Co–O": 2.05, "La–O": 2.42}, "neighbours": {"La": "9 O at 2.42 to 3.01 Å [2 more O at 3.12 to 3.21 Å]", "Co": "6 O (2 at 2.05 and 4 at 2.06 Å) [CoO₆ octahedron]", "Mn": "6 O at 1.91 Å [MnO₆ octahedron]", "O1": "1 Mn at 1.91 Å, 1 Co at 2.06 Å (Mn–O–Co 159°) and 3 La (1 at 2.47, 1 at 2.62 and 1 at 2.79 Å)", "O2": "1 Mn at 1.91 Å, 1 Co at 2.06 Å (Mn–O–Co 158°) and 3 La (1 at 2.46, 1 at 2.63 and 1 at 2.77 Å)", "O3": "1 Mn at 1.91 Å, 1 Co at 2.05 Å (Mn–O–Co 157°) and 3 La (1 at 2.42, 1 at 2.57 and 1 at 3.01 Å)"}, "shortest_distances_of_other_pairs_Å": {"La–Mn": 3.24, "La–Co": 3.25, "La–La": 3.86, "Co–Mn": 3.89}, "lowest_mixture_of_other_formulas": [{"formula": "La4Co3MnO12", "space_group": "P-1", "share_of_atoms": 0.5, "formation_energy_eV_per_atom": -2.692, "structure_is_by_analogy": true}, {"formula": "La4CoMn3O12", "space_group": "P-1", "share_of_atoms": 0.5, "formation_energy_eV_per_atom": -2.928, "structure_is_by_analogy": true}], "energy_above_that_mixture_meV_per_atom": -37}, "measured": ["The measured magnetic order is ferromagnetic, collinear (quoted by Blasco et al., Physical Review B, 2016).", "The measured Curie temperature is about 225 K (quoted by Galceran et al., arXiv:1510.08685, 2015).", "A real order can be non-collinear, or repeat over a longer distance than any of the few arrangements that are calculated.", "Measured: saturation moment per atom 0.568 μB (powder, 5 K, vibrating-sample magnetometry at 5 T)."], "structure": {"cell": {"a": 5.521, "b": 5.518, "c": 9.559, "beta": 125.54}, "sites": [["La", "4e", 0.2443, 0.0294, 0.7502], ["Co", "2a", 0, 0, 0], ["Mn", "2d", 0.5, 0, 0.5], ["O", "4e", 0.1948, 0.2133, 0.4629], ["O", "4e", 0.2508, 0.7299, 0.4617], ["O", "4e", 0.3298, 0.0107, 0.2595]], "relaxed_in": "r²SCAN+U (U = 2.3 eV on Co and 1.7 eV on Mn)", "before_relaxation": {"source": "a calculated one from the Materials Project", "space_group": "P2_1/c", "cell": {"a": 5.583, "b": 5.552, "c": 9.654, "beta": 125.28}, "sites": [["La", "4e", 0.2424, 0.0317, 0.7491], ["Co", "2a", 0, 0, 0], ["Mn", "2d", 0.5, 0, 0.5], ["O", "4e", 0.1857, 0.2105, 0.4598], ["O", "4e", 0.2505, 0.7225, 0.4597], ["O", "4e", 0.3329, 0.0107, 0.2578]]}}, "notes_on_the_results": {"notes": ["The relaxed crystal is itself among the listed phases, one from the Materials Project, and the Materials Project or the COD lists a sample in its space group.", "Occupations of the d shells' natural orbitals, out of 1 for each spin, with U = 2.3 eV on Co and 1.7 eV on Mn: Co, majority 1.00 × 2, 0.99, 0.97 × 2 and minority 0.98 × 2, 0.14, 0.13, 0.05; Mn, majority 0.99 × 3, 0.53 × 2 and minority 0.29 × 2, 0.13, 0.12 × 2.", "The electrons with a U may settle in several states, and this is the lowest that a search found in this cell.", "The band gap is indirect, from the zone-boundary point k = (0.5, 0, −1) to Γ. Both edges of the gap belong to the majority spin. The least direct gap within one spin lies at the zone-boundary point k = (0.5, 0, −1). Here k is in the reciprocal axes of the conventional cell."]}, "run_times": {"relaxation_and_ground_state": ["r²SCAN+U single point, 9 runs (20 atoms): from 12 s (36 k-points, light settings) to 41 s (36 k-points, spin-polarised) on 4 vCPUs (AMD EPYC), summing to 3.4 min.", "r²SCAN+U single point, 20 runs (spin-polarised): from 10 s (20 atoms, 36 k-points, light settings) to 85 s (20 atoms, 200 k-points) on 16 vCPUs, summing to 8.8 min.", "r²SCAN+U search for the lowest filling of the orbitals, 2 runs (20 atoms, 12 k-points, spin-polarised, light settings): 22 s to 2.0 min each on 4 vCPUs (AMD EPYC).", "r²SCAN+U relaxation, 3 runs (spin-polarised): from 17 s (20 atoms, 36 k-points, 6 steps) to 62 s (40 atoms, 18 k-points, 5 steps) on 16 vCPUs (AMD EPYC), summing to 97 s.", "r²SCAN+U single point with band energies, 3 runs (20 atoms, 200 k-points, spin-polarised): from 20 s (bands at 10 k-points) to 39 s (bands at 93 k-points) on 16 vCPUs (AMD EPYC), summing to 91 s.", "Together these used 3.6 vCPU-hours."]}}